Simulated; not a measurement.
{"step": "HCOOH* → HCOO* + H*", "covered_by": "acac*, 4 in the cell, or 2.3 a nm²", "abbreviations": {"acac": "acetylacetonate, C5H7O2"}, "face": "Mo(110)", "about": "Part of a network of reactions for the thermal atomic layer deposition of Mo on itself. The slab was cut from the crystal at rev-vdW-DF2's lattice (a = 3.149 Å), and is 6.7 Å thick, with its lowest 50% of atoms held. In rev-vdW-DF2's tests of this slab with Cl, CO and an adatom, a finer k-mesh than the energies' moved an energy of adsorption by up to 0.03 eV (1.5%), a wider cell (where the site was the same) by 0.02 eV (0.8%), and more held layers by 0.02 eV (0.9%), where the percentages are of those energies' mean size. ", "method": "Plane-wave PAW DFT in our DFT code. rev-vdW-DF2 made the structures and vibrations, from starts that learned potentials proposed, and r²SCAN+rVV10, optB88-vdW and RPBE are single points on those structures. optB88-vdW is close kin to rev-vdW-DF2, so their agreement shows little. RPBE has no dispersion, so it binds large fragments too weakly, to the slab and to each other. A star marks what is adsorbed. Energies are electronic, with no zero-point energy unless they say so. PET-MAD ran with D3 dispersion. The slab is Mo100, with its lowest 50 atoms held, in a cell of 1.75 nm² by 25 Å, with a dipole correction. Its k-mesh is 2×2 shifted for structures and 3×3 for energies, which are extrapolated from a Gaussian smearing of 0.2 eV. Each energy had a search for lower electronic states. rev-vdW-DF2's also tested for a magnet, and the other methods have spin only where it found one. In a bond or a structure the slab's atoms are marked (s) and the layer's (l), and z is from the slab's highest atom under the layer alone. Atoms count as bonded within 1.22 times the sum of their covalent radii plus 0.1 Å, and hollows of different stacking aren't told apart. Wavenumbers are with the slab held still, so by the reduced mass the stretch of a bond to one of its atoms is too low, by up to about half where that atom is much the lighter. The layer is held still too, so the stretch of a heavy atom's bond to one of its light atoms can be several times too low. The layer's copies are spectators, and whatever the equation names is added to them. Every structure has that same count, which stay whole on the slab but are arranged anew, and its energy is taken against the layer alone, as its own search arranged it, which needn't be the lowest way. What is added can squeeze the spectators into the rest of a small cell, which can cost more than on a wide face at this coverage. Only a metal atom that is added, bare or in a complex, may bond to spectators, and not if one of its ligands is their like. Any other bond to one counts as another species, and so as another step. Whether such a layer would form, or last at a process's temperature, isn't tested here. Each reactant and product is at its lowest found, in a cell of its own with the whole layer.", "the_layer_alone_in_rev-vdW-DF2": {"copies_by_their_bonds": {"C to 1 Mo (×2); C to 2 Mo; O to 2 Mo (×2)": 3, "C to 2 Mo (×3); O to 2 Mo; O to 3 Mo": 1}}, "search": "The learned potential PET-MAD began 18 scans and 40 guesses with the bonds half made, tried tops in 64 further arrangements of the spectators, and refined the lowest. DFT tried 3 of its lowest paths, and a lower one may exist. Moves between sites, of the spectators too, are taken to be faster than the step.", "known_errors": ["Against 15 barriers of small molecules on Ru, Rh, Ir and NiAl, derived from measurements (three are those of functionals that match molecular beams, one of them RPBE), the mean absolute error was 0.41 eV (46% of the mean size) in rev-vdW-DF2, 0.50 (55%) in r²SCAN+rVV10, 0.35 (39%) in optB88-vdW and 0.16 (18%) in RPBE. On average rev-vdW-DF2 put the 7 from the gas 0.56 eV (77%) too low, the 5 splittings on the surface 0.29 eV (31%) too low and the 3 recombinations 0.28 eV (22%) too high. In rev-vdW-DF2, 29 differences between them of over 0.2 eV (0.87 on average) were 58% off, and 86% had the right sign. So rev-vdW-DF2 missed our pass mark (0.2 eV and 25%, with differences under 50% off and 85% right in sign). RPBE met it. Trends between faces are barely tested. No measured case had a halogen, a precursor or a large ligand, or was on Mo or a silicide.", "That check is of clean faces. Among spectators only two values were checked, water's binding among O on Ru and CO's barrier to burning among O on Rh (with 0.44 of a layer, against the measured 0.5), and the mean absolute error was 0.18 eV (20% of the mean size) in rev-vdW-DF2, 0.33 (37%) in r²SCAN+rVV10, 0.18 (21%) in optB88-vdW and 0.27 (30%) in RPBE. These are too few for a pass.", "A lower arrangement may exist. A fragment that is no step's reactant has seldom had such a start.", "Of 161 random states and tops on covered faces, a search twice as long from another seed found one lower by over 0.1 eV for 29 (18%), by 1.12 eV at most, and only a higher one for 25. It found one for 1 of the 2 that had none.", "In 14 random cases with no spin in the narrower cells, VASP's r²SCAN+rVV10 gave the saddles' heights over their two ends within 0.008 eV of this program's on average (1.0% of their mean size), and 0.04 eV at worst."], "outcome": "The top is a saddle that was converged on DFT's forces, with a negative curvature along its mode. DFT relaxations from its two sides gave the structures before and after it. Those could stop at 0.05 eV/Å, so either may be a shelf and no true minimum.", "top_above_the_reactants_eV": {"covered": {"rev-vdW-DF2": 0.36, "r²SCAN+rVV10": 0.19, "optB88-vdW": 0.62, "RPBE": 0.47, "range": "0.43 eV, 105% of their mean size (0.43 eV without RPBE)"}, "clean": {"rev-vdW-DF2": 0.6, "r²SCAN+rVV10": 0.62, "optB88-vdW": 0.68, "RPBE": 0.6}}, "top_above_the_free_molecule_eV": {"covered": {"rev-vdW-DF2": -0.83, "r²SCAN+rVV10": -1.26, "optB88-vdW": -0.62, "RPBE": 0.61, "range": "1.87 eV, 225% of their mean size (0.64 eV without RPBE)", "signs": "differ, but only by RPBE's"}, "clean": {"rev-vdW-DF2": -1.09, "r²SCAN+rVV10": -1.32, "optB88-vdW": -1.04, "RPBE": -0.07}}, "top_above_the_products_eV": {"covered": {"rev-vdW-DF2": 1.49, "r²SCAN+rVV10": 1.7, "optB88-vdW": 1.5, "RPBE": 1.44, "range": "0.26 eV, 17% of their mean size (0.21 eV without RPBE)"}, "clean": {"rev-vdW-DF2": 1.74, "r²SCAN+rVV10": 1.86, "optB88-vdW": 1.79, "RPBE": 1.66}}, "reaction_energy_eV": {"covered": {"rev-vdW-DF2": -1.13, "r²SCAN+rVV10": -1.51, "optB88-vdW": -0.89, "RPBE": -0.97, "range": "0.62 eV, 55% of their mean size (0.62 eV without RPBE)", "signs": "agree"}, "clean": {"rev-vdW-DF2": -1.14, "r²SCAN+rVV10": -1.24, "optB88-vdW": -1.11, "RPBE": -1.06}}, "rise_of_the_top_from_the_clean_face_eV": {"rev-vdW-DF2": 0.26, "r²SCAN+rVV10": 0.06, "optB88-vdW": 0.42, "RPBE": 0.68, "range": "0.62 eV, 175% of their mean size (0.36 eV without RPBE)", "signs": "agree"}, "rates": {"about": "By transition-state theory, at kT/h over the highest in free energy of the top and the two sides, with no tunnelling, diffusion or count of equivalent paths. Where two fragments meet, a constant is per site, and is to be multiplied by both coverages. The adsorbate's atoms vibrate harmonically on a rigid slab, with imaginary modes and those under 50 cm⁻¹ raised to that, which understates the entropy of what is loosely bound. They leave out the layer's own vibrations and the entropy of its arrangements.", "°C": [200, 300, 400], "forward": {"rev-vdW-DF2_zero_point_change_to_the_top_eV": -0.18, "rev-vdW-DF2_prefactor_over_the_top_at_300_°C_per_s": "7.9e+12", "log10_rate_constant_per_s": {"rev-vdW-DF2": [10.9, 11.3, 11.6], "r²SCAN+rVV10": [12.7, 12.8, 12.8], "optB88-vdW": [8.1, 9.0, 9.6], "RPBE": [9.7, 10.3, 10.7], "range": [4.6, 3.8, 3.2], "range_without_RPBE": [4.6, 3.8, 3.2]}}, "backward": {"rev-vdW-DF2_zero_point_change_to_the_top_eV": -0.06, "rev-vdW-DF2_prefactor_over_the_top_at_300_°C_per_s": "1.7e+13", "log10_rate_constant_per_s": {"rev-vdW-DF2": [-2.1, 0.7, 2.6], "r²SCAN+rVV10": [-4.2, -1.1, 1.1], "optB88-vdW": [-2.2, 0.6, 2.5], "RPBE": [-1.5, 1.1, 3.0], "range": [2.7, 2.2, 1.9], "range_without_RPBE": [2.1, 1.8, 1.5]}}, "from_the_gas": {"about": "Of an ideal gas that is trapped at every collision, and then either leaves or takes this step, on 15 sites a nm². It assumes a free way to where the path begins, which may be a ready hole in the layer, so the real chance may be orders of magnitude lower.", "collisions_per_site_and_s_at_10_Pa": [12000.0, 11000.0, 10000.0], "log10_chance_per_collision_if_the_way_in_is_free": {"rev-vdW-DF2": [0.0, 0.0, 0.0], "r²SCAN+rVV10": [0.0, 0.0, 0.0], "optB88-vdW": [0.0, 0.0, -0.1], "RPBE": [-10.0, -9.0, -8.3], "range": [10.0, 9.0, 8.3], "range_without_RPBE": [0.0, 0.0, 0.1]}}}, "in_rev-vdW-DF2": {"apart": {"HCOOH*": "O to 2 Mo; C to 3 Mo; O to 1 Mo", "H*": "H to 3 Mo", "HCOO*": "O to 2 Mo (×2); C to 2 Mo"}, "along_the_path": {"before": {"eV_against_the_top_on_the_structures_mesh": -0.28, "parting_O4–H5_Å": 0.99, "bonded": "O to 2 Mo; C to 3 Mo; O to 1 Mo"}, "top": {"eV_against_the_top_on_the_structures_mesh": 0.0, "parting_O4–H5_Å": 1.25, "bonded": "O to 2 Mo; C to 2 Mo; O to 1 Mo; H to 1 Mo"}, "after": {"eV_against_the_top_on_the_structures_mesh": -1.02, "parting_O4–H5_Å": 2.28, "bonded": "O to 2 Mo; C to 2 Mo; O to 1 Mo; H to 3 Mo"}}, "at_the_top": {"bonds_to_the_slab_Å": {"O1–Mo(s)": [2.13, 2.21], "C2–Mo(s)": [2.35, 2.58], "O4–Mo(s)": [2.19], "H5–Mo(s)": [2.06]}, "own_bonds_Å": {"O1–C2": 1.39, "C2–H3": 1.1, "C2–O4": 1.39, "O4–H5": 1.25}, "bader_charge_e": -1.2, "bader_charges_e": {"O1": -1.09, "C2": 0.7, "H3": 0.06, "O4": -1.01, "H5": 0.14}, "work_function_eV": {"the_layer_alone": 3.74, "with_it": 3.67}, "wavenumbers_cm-1": "1272i 156 168 245 314 363 438 585 834 865 1020 1081 1194 1285 2972", "to_the_nearest_spectators_Å": ["H3–H(l) 1.97", "H5–H(l) 2.16", "H3–H(l) 2.68"], "structure_Å": "O1 0.00 0.00 1.57; C2 1.37 0.12 1.80; H3 1.72 -0.59 2.56; O4 1.76 1.41 2.13; H5 1.09 2.18 1.41; Mo(s) 0.34 -1.22 -0.15; Mo(s) -0.63 1.34 -0.06; Mo(s) 2.33 1.31 0.01; H(l) 3.57 -0.12 3.05; H(l) 0.48 4.17 1.99; H(l) 1.50 -3.24 2.88"}}, "notes": ["Some of the clean face's values are from a cell of another width.", "In RPBE the reactant lies above the free molecule at this structure, so barriers and rates from that state mean little there."], "doubts": ["The barrier to getting through the layer from the gas has no estimate here, and may be what limits this step."], "run_times": ["a search for a fragment's layers with the learned potential PET-MAD (212 atoms): 4,289 s on 16 vCPUs (AMD EPYC).", "anneals by molecular dynamics, and relaxations with a learned potential, and not DFT (156 atoms): 136 s on one shared H100.", "relaxations with a learned potential, and not DFT (156 atoms): 3 s on one shared H100.", "rev-vdW-DF2 relaxation of a slab in our DFT code, 4 runs (156 atoms): 498 to 811 s each on 16 vCPUs (AMD EPYC).", "a run of our DFT code that needed more memory, 3 runs (156 to 161 atoms): 304 to 719 s each on 16 vCPUs (AMD EPYC, Intel Xeon).", "rev-vdW-DF2 single point on a slab in our DFT code, with a search for lower electronic states, 3 runs (156 to 161 atoms): 388 to 485 s each on 32 vCPUs (AMD EPYC).", "a search for a fragment's poses with the learned potential PET-MAD (105 atoms): 440 s on 16 vCPUs (AMD EPYC).", "a search for a step's saddles with the learned potential PET-MAD, 2 runs (105 to 161 atoms): 1,295 to 2,420 s each on 16 vCPUs (Intel Xeon).", "a search for a fragment's poses among spectators with the learned potential PET-MAD (161 atoms): 1,330 s on 16 vCPUs (Intel Xeon).", "rev-vdW-DF2 search for a saddle and its ends in our DFT code, with the learned potential PET-MAD choosing the steps (161 atoms): 4,813 s on 16 vCPUs (Intel Xeon).", "r²SCAN+rVV10 single point on a slab in our DFT code, with a search for lower electronic states, 2 runs (156 to 161 atoms): 420 to 536 s each on 16 vCPUs (AMD EPYC, Intel Xeon).", "optB88-vdW single point on a slab in our DFT code, with a search for lower electronic states, 2 runs (156 to 161 atoms): 168 to 179 s each on 16 vCPUs (AMD EPYC).", "RPBE single point on a slab in our DFT code, with a search for lower electronic states, 2 runs (156 to 161 atoms): 149 to 214 s each on 16 vCPUs (AMD EPYC, Intel Xeon).", "rev-vdW-DF2 single point on a slab in our DFT code, with a search for lower electronic states (156 atoms): 78 s on 16 vCPUs (AMD EPYC).", "rev-vdW-DF2 force constants of an adsorbate by finite differences in our DFT code (161 atoms): 1,247 s on 16 vCPUs (AMD EPYC)."]}